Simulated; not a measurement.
{"material": "amorphous SiO₂/largely crystalline HfO₂ with an oxide layer of 50% B and 50% Sc", "family": "dipole layers between amorphous silica and largely crystalline hafnia", "design": {"dopant": "B", "codopant": "Sc", "share": 50}, "added_cations_1e14_per_cm2": {"B": 3.63, "Sc": 3.63}, "method": "Learned potentials made this structure. NEP89 quenched the two films, and PET-MAD relaxed them, and then, with every mass set to 25 u, melted the middle of the stack at 5000 K, held it at 3200 K for 4.5 ps, cooled it to 1400 K in 9 ps and then to 100 K, and relaxed it. r²SCAN at 500 eV (PAW, Γ point, dipole correction) then relaxed it for up to 12 steps, towards 0.12 eV/Å. Atoms tagged 0 stayed where the potentials put them, and those tagged 2 moved as one body. The undoped stacks' and crystalline oxides' values were calculated beforehand in the DFT code, with the same PAW files. A threshold shift is the vacuum step of a blank, which is the same stack with a layer of HfO₂, less this stack's.", "check_against_measurements": "This method missed its check: for six elements, differences between mean shifts were 0.32 V off, where 0.25 was allowed and predicting no change gives 0.44. That supports a large change's direction, and not its size. The other quantities are unchecked. No measured shift was compared for B. Measured with Sc alone, in other stacks: −0.05 V for a whole film of its oxide, with fixed charge taken out (Adachi et al., ECS Transactions 11(4), 157, 2007).", "limits": "There is no silicon channel, gate metal or fixed charge, and the layer was put at the interface by hand. The potentials have no explicit long-range electrostatics. PET-MAD's energies favour large dipoles more than r²SCAN's do, so it probably exaggerates differences between layers. The slab's free faces can set its gap. The melt's height is fixed by an assumed volume for each oxide, which the added thickness mostly repeats.", "note": "This is one small glass. Its step scatters from glass to glass by 0.6 to 1.2 V, depending on the layer, so only the mean of many is a prediction. A state's shares are as the DFT code divides it among the atoms, and another division would give other shares.", "zero_of_the_shifts": "The blank only adds HfO₂ to HfO₂, which should shift nothing, yet its vacuum step lies 0.26 ± 0.05 V from that of the stack with no layer, for an unknown cause. So the zero of these shifts is unsure by about that much, and those from the blank were mostly more negative than the measured ones. This layer's mean shift is negative from the blank and positive from the stack with no layer, so the calculation doesn't show which way it moves a threshold.", "threshold_shift_of_all_cells_V": {"mean": -0.208, "standard_error": 0.075, "cells": 126, "mean_from_the_stack_with_no_layer": 0.061}, "r2SCAN": {"vacuum_step_hafnia_less_silica_eV": -1.504, "slab_gap_eV": 4.424, "highest_filled_state_shares": {"O": 0.94, "Si": 0.0, "Hf": 0.03, "Sc": 0.03, "B": 0.0}, "lowest_empty_state_shares": {"O": 0.38, "Si": 0.0, "Hf": 0.61, "Sc": 0.01, "B": 0.0}, "threshold_shift_V": 0.528, "largest_force_left_eV_per_angstrom": 0.094, "dopants": {"B": {"effective_coordination_number": 2.97, "oxygen_bond_angstrom": 1.37, "share_of_its_oxygens_on_Si": 0.18, "share_of_its_oxygens_on_Hf": 0.73}, "Sc": {"effective_coordination_number": 4.91, "oxygen_bond_angstrom": 2.072, "share_of_its_oxygens_on_Si": 0.26, "share_of_its_oxygens_on_Hf": 0.79}}, "Si_O_Si_bridges": 44, "oxygens_on_one_Si": 8, "O_O_bonds": 0}, "structure_from_the_learned_potentials": {"cell_angstrom": [10.5, 10.5, 29.0], "elements": "O O O O O O Si O Si Si Si O O O O O Si Si Si O O O O O O Si Si Si O O O Si O O O O Si O O O O Si O O O O Si Si O O Si Si O O Si O O O O O Si Si Si Si O O O Si O O O Si O O Hf O O Hf O Hf O O O Hf O Hf O O O O Hf O Hf Hf Hf Hf O O O O O O Hf O O O Hf O Hf O O O O Hf O O Hf Hf O O O Hf O O Hf O Hf O O O Hf Hf O O O Hf Hf O O O O Hf O O Sc O O O Sc O Sc O O O B O B O O B O O Sc B", "tags": "10111001101101000101001001100010000101111001000010001111001111100101010121112212222122111221211121121122211112112222121221122112211122122111222111111111111111111111", "positions_angstrom": [[7.874, 10.335, 9.785], [5.072, 6.774, 6.695], [5.557, 6.178, 10.239], [7.953, 2.611, 10.068], [1.209, 8.412, 12.14], [7.881, 7.636, 6.358], [1.552, 8.604, 6.7], [7.506, 8.034, 11.011], [3.998, 5.732, 10.044], [4.148, 9.952, 6.533], [7.839, 9.618, 11.239], [3.156, 6.998, 10.659], [2.979, 3.093, 6.602], [10.039, 2.712, 14.026], [3.766, 5.393, 8.425], [9.77, 1.144, 8.79], [4.413, 2.364, 6.834], [5.336, 9.507, 14.683], [8.202, 1.289, 9.194], [3.542, 4.468, 10.986], [1.189, 4.68, 8.184], [5.832, 3.13, 6.526], [0.817, 0.612, 12.661], [2.469, 7.542, 7.565], [9.342, 5.638, 5.637], [1.713, 7.029, 11.414], [0.44, 2.229, 12.724], [9.357, 4.074, 6.084], [6.7, 7.83, 8.55], [0.802, 9.751, 7.564], [0.742, 6.707, 10.177], [0.252, 5.694, 9.045], [4.373, 0.968, 5.986], [9.897, 6.681, 8.045], [2.63, 5.498, 6.102], [8.302, 4.379, 12.01], [3.447, 0.871, 8.987], [3.689, 4.467, 13.693], [0.657, 9.95, 10.202], [6.154, 3.465, 14.102], [10.111, 2.545, 11.383], [7.42, 2.819, 6.806], [1.883, 1.278, 8.804], [1.833, 3.073, 12.593], [0.444, 3.66, 5.996], [4.423, 2.023, 8.422], [1.805, 4.212, 6.727], [0.62, 0.262, 8.803], [4.692, 4.886, 16.0], [3.784, 10.035, 8.126], [9.432, 7.019, 6.504], [6.34, 7.835, 6.972], [4.62, 9.711, 13.185], [9.762, 4.667, 9.829], [6.21, 7.662, 10.091], [1.765, 5.769, 12.471], [8.34, 2.939, 5.398], [7.462, 1.465, 7.739], [7.97, 5.468, 15.015], [4.014, 0.519, 10.609], [5.004, 10.048, 11.568], [9.022, 3.628, 10.806], [2.71, 4.418, 12.407], [3.541, 6.37, 7.15], [8.438, 3.956, 7.482], [5.105, 8.735, 10.614], [2.795, 9.296, 5.828], [4.771, 3.839, 14.756], [5.598, 9.187, 6.408], [9.249, 9.687, 12.039], [0.24, 7.899, 5.961], [0.373, 9.797, 11.784], [7.8, 3.086, 21.584], [4.111, 10.249, 18.398], [2.311, 6.531, 19.342], [10.475, 4.761, 16.127], [7.799, 10.087, 21.585], [3.961, 1.333, 22.082], [8.775, 6.585, 17.945], [1.296, 6.582, 23.177], [7.844, 1.335, 23.542], [10.328, 6.584, 21.783], [10.327, 3.083, 21.785], [7.648, 2.959, 19.538], [2.591, 4.832, 23.553], [1.296, 3.082, 23.177], [0.699, 3.054, 18.06], [8.643, 3.342, 17.647], [2.192, 1.325, 19.744], [7.843, 4.834, 23.54], [6.55, 3.081, 23.171], [3.796, 4.973, 19.916], [9.213, 4.833, 22.069], [2.276, 3.283, 19.352], [10.331, 2.713, 16.185], [7.707, 10.167, 19.47], [0.15, 1.332, 23.597], [4.127, 2.425, 15.411], [9.017, 10.166, 17.93], [5.404, 1.331, 23.602], [1.342, 9.804, 17.565], [6.459, 8.337, 19.798], [1.296, 10.081, 23.177], [0.149, 4.833, 23.599], [2.55, 6.586, 21.595], [6.582, 9.73, 17.619], [1.853, 5.371, 16.133], [6.423, 4.654, 19.402], [4.902, 4.574, 18.017], [10.326, 10.082, 21.786], [1.1, 4.983, 19.815], [4.055, 2.768, 18.314], [5.074, 10.082, 21.79], [6.55, 6.581, 23.17], [2.591, 1.335, 23.554], [5.403, 8.331, 23.602], [5.089, 8.448, 18.344], [9.214, 1.332, 22.07], [6.376, 2.975, 17.139], [2.548, 3.087, 21.594], [7.801, 6.586, 21.584], [7.465, 6.502, 19.48], [4.284, 8.718, 15.712], [2.591, 8.334, 23.551], [3.963, 8.332, 22.08], [8.986, 8.347, 19.835], [10.107, 8.335, 18.083], [5.403, 4.832, 23.602], [7.842, 8.334, 23.539], [8.872, 4.808, 19.943], [2.396, 9.912, 19.421], [7.88, 10.106, 16.142], [0.149, 8.331, 23.599], [5.074, 3.082, 21.79], [6.752, 8.651, 14.901], [6.55, 10.081, 23.172], [9.214, 8.332, 22.069], [2.793, 4.946, 17.805], [8.876, 1.369, 20.013], [0.33, 0.775, 16.007], [5.075, 6.581, 21.788], [3.961, 4.832, 22.081], [2.548, 10.088, 21.595], [6.455, 1.333, 19.182], [8.035, 3.934, 13.851], [1.136, 8.278, 19.55], [6.587, 10.444, 11.903], [5.845, 0.352, 15.469], [7.621, 6.932, 16.084], [0.881, 6.588, 17.675], [10.168, 4.932, 18.345], [6.103, 6.662, 17.773], [2.521, 7.08, 15.337], [3.432, 7.494, 17.506], [7.668, 2.739, 16.842], [1.882, 3.163, 15.638], [3.37, 7.754, 16.128], [9.032, 8.443, 16.152], [2.65, 0.98, 16.415], [1.415, 0.33, 16.658], [3.721, 8.216, 19.93], [8.225, 1.829, 15.96], [5.076, 1.22, 17.391], [2.836, 2.208, 15.783]]}, "structure_after_r2SCAN": {"cell_angstrom": [10.5, 10.5, 29.0], "elements": "O O O O O O Si O Si Si Si O O O O O Si Si Si O O O O O O Si Si Si O O O Si O O O O Si O O O O Si O O O O Si Si O O Si Si O O Si O O O O O Si Si Si Si O O O Si O O O Si O O Hf O O Hf O Hf O O O Hf O Hf O O O O Hf O Hf Hf Hf Hf O O O O O O Hf O O O Hf O Hf O O O O Hf O O Hf Hf O O O Hf O O Hf O Hf O O O Hf Hf O O O Hf Hf O O O O Hf O O Sc O O O Sc O Sc O O O B O B O O B O O Sc B", "tags": "10111001101101000101001001100010000101111001000010001111001111100101010121112212222122111221211121121122211112112222121221122112211122122111222111111111111111111111", "positions_angstrom": [[7.863, 10.337, 9.785], [5.072, 6.774, 6.695], [5.553, 6.17, 10.247], [7.902, 2.625, 10.023], [1.159, 8.37, 12.136], [7.881, 7.636, 6.358], [1.552, 8.604, 6.7], [7.472, 8.02, 11.016], [4.0, 5.732, 10.035], [4.148, 9.952, 6.533], [7.806, 9.601, 11.222], [3.16, 6.973, 10.711], [2.979, 3.093, 6.602], [9.982, 2.679, 13.734], [3.766, 5.393, 8.425], [9.77, 1.144, 8.79], [4.413, 2.364, 6.834], [5.313, 9.454, 14.421], [8.202, 1.289, 9.194], [3.523, 4.439, 10.91], [1.189, 4.68, 8.184], [5.832, 3.13, 6.526], [0.815, 0.574, 12.55], [2.469, 7.542, 7.565], [9.342, 5.638, 5.637], [1.682, 7.013, 11.391], [0.423, 2.17, 12.509], [9.357, 4.074, 6.084], [6.7, 7.83, 8.55], [0.802, 9.751, 7.564], [0.759, 6.75, 10.116], [0.252, 5.694, 9.045], [4.373, 0.968, 5.986], [9.897, 6.681, 8.045], [2.63, 5.498, 6.102], [8.333, 4.387, 11.92], [3.447, 0.871, 8.987], [3.476, 4.514, 13.616], [0.633, 9.888, 10.163], [5.968, 3.408, 13.588], [10.1, 2.48, 11.172], [7.42, 2.819, 6.806], [1.883, 1.278, 8.804], [1.822, 2.986, 12.363], [0.444, 3.66, 5.996], [4.423, 2.023, 8.422], [1.805, 4.212, 6.727], [0.62, 0.262, 8.803], [4.848, 4.913, 15.637], [3.784, 10.035, 8.126], [9.432, 7.019, 6.504], [6.34, 7.835, 6.972], [4.484, 9.648, 13.005], [9.761, 4.675, 9.79], [6.2, 7.648, 10.071], [1.617, 5.684, 12.356], [8.34, 2.939, 5.398], [7.462, 1.465, 7.739], [7.821, 5.225, 14.872], [3.98, 0.536, 10.573], [4.96, 10.037, 11.463], [9.01, 3.618, 10.718], [2.609, 4.374, 12.256], [3.541, 6.37, 7.15], [8.438, 3.956, 7.482], [5.088, 8.752, 10.486], [2.795, 9.296, 5.828], [4.725, 3.829, 14.453], [5.598, 9.187, 6.408], [9.217, 9.675, 12.02], [0.24, 7.899, 5.961], [0.342, 9.745, 11.739], [7.752, 3.072, 21.11], [4.089, 10.216, 17.942], [2.255, 6.52, 18.873], [10.436, 4.688, 15.712], [7.752, 10.073, 21.11], [3.914, 1.318, 21.607], [8.747, 6.564, 17.49], [1.248, 6.567, 22.702], [7.796, 1.32, 23.067], [10.28, 6.569, 21.308], [10.279, 3.069, 21.31], [7.582, 2.931, 19.078], [2.543, 4.818, 23.078], [1.248, 3.067, 22.703], [0.638, 2.989, 17.67], [8.618, 3.282, 17.234], [2.161, 1.288, 19.257], [7.795, 4.82, 23.065], [6.503, 3.067, 22.697], [3.736, 4.999, 19.432], [9.166, 4.818, 21.594], [2.223, 3.255, 18.895], [10.283, 2.638, 15.836], [7.696, 10.127, 19.005], [0.102, 1.318, 23.123], [4.096, 2.428, 15.139], [9.03, 10.169, 17.465], [5.356, 1.317, 23.128], [1.317, 9.706, 17.072], [6.407, 8.312, 19.392], [1.249, 10.067, 22.703], [0.102, 4.819, 23.124], [2.502, 6.571, 21.121], [6.64, 9.598, 17.196], [1.799, 5.32, 15.633], [6.376, 4.637, 18.995], [4.862, 4.578, 17.623], [10.278, 10.067, 21.311], [1.052, 4.97, 19.337], [4.036, 2.752, 17.942], [5.026, 10.068, 21.315], [6.502, 6.566, 22.696], [2.543, 1.321, 23.079], [5.355, 8.316, 23.128], [5.07, 8.417, 17.918], [9.166, 1.318, 21.595], [6.344, 2.97, 16.766], [2.501, 3.072, 21.12], [7.753, 6.572, 21.11], [7.436, 6.487, 19.033], [4.337, 8.639, 15.488], [2.543, 8.32, 23.076], [3.915, 8.317, 21.605], [8.94, 8.326, 19.355], [10.087, 8.295, 17.6], [5.356, 4.817, 23.128], [7.795, 8.319, 23.064], [8.827, 4.788, 19.476], [2.358, 9.88, 18.948], [7.911, 10.06, 15.721], [0.101, 8.316, 23.125], [5.027, 3.068, 21.315], [6.726, 8.604, 14.518], [6.503, 10.066, 22.697], [9.166, 8.318, 21.594], [2.715, 4.834, 17.284], [8.827, 1.354, 19.54], [0.249, 0.69, 15.561], [5.027, 6.567, 21.313], [3.914, 4.817, 21.606], [2.501, 10.074, 21.12], [6.414, 1.272, 18.712], [7.908, 3.749, 13.659], [1.082, 8.252, 19.098], [6.535, 10.417, 11.869], [5.828, 0.318, 15.148], [7.562, 6.865, 15.7], [0.853, 6.568, 17.18], [10.126, 4.913, 17.884], [6.09, 6.642, 17.364], [2.563, 7.06, 14.931], [3.422, 7.359, 17.148], [7.62, 2.742, 16.42], [1.81, 3.064, 15.246], [3.381, 7.666, 15.786], [9.025, 8.397, 15.691], [2.59, 0.877, 15.926], [1.356, 0.235, 16.169], [3.666, 8.214, 19.482], [8.137, 1.873, 15.475], [5.03, 1.23, 17.004], [2.782, 2.142, 15.394]]}, "run_times": ["melt and quench of 2 cells with the learned potential PET-MAD, 64 runs (164 atoms): 2,344 to 6,112 s each on 4 vCPUs (AMD EPYC, Intel Xeon).", "r²SCAN relaxation, 128 runs (164 atoms): 100 to 1,274 s each on 16 vCPUs (AMD EPYC, Intel Xeon).", "HSE06 single point, 4 runs (164 atoms): 484 to 896 s each on 16 vCPUs (AMD EPYC, Intel Xeon)."]}